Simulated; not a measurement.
{"formula": "Cs2U2O5F2", "space_group": "C2/m", "property": "effective masses", "method": {"name": "r²SCAN+U without spin–orbit coupling or phonons, as the bare bands' conductivity masses, averaged over each edge's carriers at 300 K", "program": "The DFT code and BoltzTraP2 26.3.1"}, "notes": ["A carrier's mass is the harmonic mean over directions.", "The distance to the next band is the least at one k-point, among the states within 0.1 eV of the edge.", "The moments are held in their order, which a real crystal may have lost at 300 K. Another order, even of nearly the same energy, can halve or double a heavy mass.", "Values are capped at 50 mₑ. A heavier mass is only rough, and the interpolation's noise can make it far too light.", "These masses can depend strongly on the U, and with the same U two codes differed by a quarter in one of our tests. Real carriers in such a crystal may hop as small polarons, which are left out.", "In reality an actinide's 5f bands are much changed by spin–orbit coupling and by correlation, which are left out, so the figures for any edge that is made of them are only a rough guide.", "Coordinates of k are in the reciprocal axes of the conventional cell.", "The remaining notes are on the crystal's structure and ground state.", "The ground state's moments on uranium are the spins alone, without the orbital moments that spin–orbit coupling brings. The real moments on uranium, and their order, may be quite different, or they may vanish.", "In our tests on UO₂, CeO₂ and CeF₃, the gap in r²SCAN+U was about 1 to 3 eV too narrow (against the measured gaps in Chen and Kaltsoyannis, J. Phys. Chem. C 126, 11426, 2022; Lukens et al., Chemical Science, 2023; and Itoh et al., Journal of Luminescence, 2009).", "With spin–orbit coupling a gap in r²SCAN+U is usually too narrow, so it needn't be nearer the real one than the gap without.", "r²SCAN+U can choose the wrong magnetic order, or give one to a crystal that really has none."], "caution": "Some of these results are doubtful; see the notes after them.", "structure": {"cell": {"a": 14.408, "b": 4.343, "c": 7.826, "beta": 112.85}, "sites": [["Cs", "4i", 0.3951, 0, 0.5835], ["U", "4i", 0.1502, 0, 0.0051], ["O", "2a", 0, 0, 0], ["O", "4i", 0.2026, 0, 0.2686], ["O", "4i", 0.3118, 0, 0.0068], ["F", "4i", 0.0823, 0, 0.7034]], "relaxed_in": "r²SCAN+U (U = 1 eV on uranium)", "starting_structure": "a calculated one, made by putting other elements into a structure from the Materials Project or the Crystallography Open Database and relaxing it with the learned potential PET-OMat"}, "values": {"electron_mass_mₑ": 4.5, "electron_masses_by_direction_mₑ": {"along b": 2.4, "along a": 3.9, "normal to the ab plane": "over 50"}, "electron_density_of_states_mass_mₑ": 6.6, "effective_density_of_conduction_states_at_300_K_per_cm3": 4.3e+20, "conduction_bottom_at": "zone-boundary point k = (0, 0, 0.5)", "distance_to_the_next_conduction_band_of_its_spin_eV": 0.1, "hole_mass_mₑ": 42, "hole_masses_by_direction_mₑ": {"along b": 14, "at 8° from the normal to the ab plane": "over 50", "at 8° from a": "over 50"}, "hole_density_of_states_mass_mₑ": 24, "effective_density_of_valence_states_at_300_K_per_cm3": 2.9e+21, "valence_top_at": "zone-boundary point k = (0.5, 0.5, −0.5)", "distance_to_the_next_valence_band_of_its_spin_eV": 1.09}, "ground_state": {"method": "r²SCAN+U", "program": "dft", "energy_above_hull_meV_per_atom": 37, "magnetic_order": "antiferromagnetic"}, "notes_on_the_results": {"notes": ["Electrons, whose edge lies at the zone-boundary point k = (0, 0, 0.5): 2.42 mₑ along b, 3.86 along a and over 7700 normal to the ab plane, with a harmonic mean of 4.46. Their density-of-states mass, with all bands and valleys, is 6.64 mₑ. At the edge's own wavevector, the next band of its spin lies 0.13 eV higher. Among the states within 0.1 eV of the edge, that vertical distance falls to about 0.10 eV.", "Holes, whose edge lies at the zone-boundary point k = (0.5, 0.5, −0.5): 14.1 mₑ along b, 2400 at 8° from the normal to the ab plane and 9900 at 8° from a, with a harmonic mean of 42.0. Their density-of-states mass, with all bands and valleys, is 23.7 mₑ. At the edge's own wavevector, the next band of its spin lies 1.38 eV lower. Among the states within 0.1 eV of the edge, that vertical distance falls to about 1.09 eV.", "The gap of these bands, 1.89 eV, is well under HSE06's, 3.21, so their edges may be other states than the real ones, or have other shapes."], "on_the_method": {"known_error": "We have no test on magnets or on bands as narrow as its electrons' and holes', whose masses depend strongly on the functional and the U, and whose real carriers often hop as small polarons."}}, "run_times": {"this_property": ["r²SCAN+U single point with band energies, 5 runs (11 atoms, 200 k-points, spin-polarised): from 70 s (bands at 2 k-points) to 3.5 min (bands at 320 k-points) on 16 vCPUs (Intel Xeon), summing to 11 min.", "BoltzTraP2, band interpolation and Boltzmann transport (11 atoms, 6 bands, 288 irreducible k-points): 4 s on 4 vCPUs (AMD EPYC).", "Together these used 2.9 vCPU-hours."]}}